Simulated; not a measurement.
{"formula": "Y(OH)3", "space_group": "P6_3/m", "property": "lattice thermal conductivity", "of": {"temperature_K": 300}, "method": {"name": "the phonons' Boltzmann equation with three-phonon, four-phonon and isotope scattering, and wave-like tunnelling between branches, on forces from r²SCAN", "program": "The DFT code, phono3py 4.13 and FourPhonon 1.3, with our own scripts for the force constants", "known_error": "In our tests near 300 K, some in PBEsol, crystals that were too anharmonic for this method or had imaginary modes came out at 0.3 to 4 times the measured value."}, "notes": ["Wavevectors q are in the reciprocal axes of the conventional cell.", "The remaining notes are on the crystal's structure and ground state.", "The gap in r²SCAN is typically 20 to 30% too narrow, by our tests."], "caution": "Some of these results are doubtful; see the notes after them.", "structure": {"cell": {"a": 6.28, "c": 3.532}, "sites": [["Y", "2c", "1/3", "2/3", 0.25], ["O", "6h", 0.396, 0.0846, 0.25], ["H", "6h", 0.2767, 0.1381, 0.25]], "relaxed_in": "r²SCAN", "starting_structure": "a measured one from the Crystallography Open Database"}, "values": {"conductivity_W_per_m_K": null}, "ground_state": {"method": "r²SCAN", "program": "dft", "energy_above_hull_meV_per_atom": 0, "magnetic_order": "none"}, "notes_on_the_results": {"notes": ["The conductivity isn't settled, since the calculation gives its phonons a mean width of 66.7% of their frequencies, counting none as over 100%, which is too wide for the method, whose limit is 8%. That width may be the method's error, since the crystal has stiff bonds, with phonons up to 3798 cm⁻¹, and where such bonds swing, as in a molecular ion, this method can overstate four-phonon scattering. Without four-phonon scattering, whose calculated rates are unsure once they are so high, the mean width would be 5.5%. The fitted force constants give no imaginary phonon.", "The solution itself came to 1.47 W/(m K), as a mean over directions. That and the figures below may be far off, and count as no values. In our tests, crystals that were too anharmonic mostly came out at 0.4 to 0.9 times their measured conductivities, but CuI at 4 times. The force constants were fitted to the forces in 86 randomly displaced supercells, with Born charges found by perturbation theory with r²SCAN.", "By direction, the solution came to 1.70 W/(m K) in the plane of a and b, and 1.00 along c.", "The heat capacity is 2.99 MJ/(m³ K). In displacements as large as classical thermal motion's, the cubic forces are 18% of the harmonic ones. The strongest bonds set that figure, which says little of a loosely held atom. Over all the modes, most of which carry little heat, the phonons' widths are on average 66.7% of their frequencies, and would be 5.5% without four-phonon scattering. Four-phonon collisions make 66% of the scattering of those that carry the heat.", "Half of the heat is carried by phonons below 72 cm⁻¹, and nine tenths below 185, in a spectrum that reaches 3798 and whose widest gap runs from 833 to 3785. Half is carried by free paths of over 3.8 nm, in modes that hold 0.32% of the heat capacity. Half is carried by phonons that are faster than 3.9 km/s, and half by those that live longer than 1.2 ps. These medians follow whichever modes still carry the heat, so more scattering can raise them.", "By frequency, in steps of 50 cm⁻¹ from zero, the shares of the heat are 37, 33, 15, 6, 2 and 3%, with 5% above 300. By branch, counted from the lowest at each wavevector, the first 6 carry 10, 13, 57, 5, 5 and 2%, and the other 36 together 9%.", "These are the 8 modes with the largest shares of the heat on this mesh of 539 wavevectors, each with its number of equivalent wavevectors, its frequency, speed and lifetime, and their joint share: branch 3 at q = (1/7, 0, 0), ×6, 47 cm⁻¹, 5.2 km/s, 5.8 ps, 26.8%; branch 3 at q = (0, 0, 1/11), ×2, 59 cm⁻¹, 6.8 km/s, 2.1 ps, 6.1%; branch 3 at q = (1/7, 1/7, 0), ×6, 76 cm⁻¹, 3.9 km/s, 2.8 ps, 5.8%; branch 3 at q = (1/7, 0, 1/11), ×12, 72 cm⁻¹, 5.7 km/s, 0.50 ps, 5.0%; branch 1 at q = (1/7, 0, 0), ×6, 25 cm⁻¹, 2.8 km/s, 3.6 ps, 4.7%; branch 3 at q = (2/7, 0, 0), ×6, 88 cm⁻¹, 4.0 km/s, 1.6 ps, 3.0%; branch 2 at q = (1/7, 1/7, 1/11), ×12, 54 cm⁻¹, 3.0 km/s, 1.3 ps, 2.9%; branch 2 at q = (1/7, 0, 0), ×6, 26 cm⁻¹, 2.9 km/s, 1.4 ps, 2.0%. The modes nearest Γ also stand for the longer waves that the mesh misses, so their shares, and those of the lowest frequencies, depend on the mesh. The four-phonon rates are sampled at random, so the lifetime and share of a mode that is scattered mostly that way can be far off.", "It would be 155% higher without four-phonon scattering, the same with one isotope of each element, and the same by relaxation times. The rise without four-phonon scattering is more than those collisions' share suggests, partly since it rests on modes with little other scattering, which are sampled coarsely. Tunnelling between modes gives 73% of it, or 1.1 W/(m K), which is left out of the shares of the heat above. Our own correction for the longest sound waves, which phono3py's mesh samples poorly, gives 5% of the conductivity. In grains of 100 nm, whose walls scatter every phonon, it is 1.42 W/(m K), or 97% as much. Of the heat in those grains, tunnelling aside, half is carried below 72 cm⁻¹ and nine tenths below 210, and the lowest three branches carry 77%. With the bulk crystal's tunnelling, the conductivity within such a grain is 1.64 W/(m K) along a, 1.64 along b and 0.98 along c. Tunnelling isn't calculated again for the mean values without four-phonon scattering, with one isotope of each element and in grains, but is held at 1.1 W/(m K).", "By the fitted force constants, the lowest optical mode at Γ is 151 cm⁻¹, moving the atoms mostly along c, with 95% of its kinetic energy on Y; and the lowest mode of the waves that double the cell, at M, is 60 cm⁻¹, moving the atoms mostly perpendicular to c, with 64% of its kinetic energy on Y and 34% on O.", "At 300 K its phonons are strongly damped. Heat then also shifts their frequencies, which is left out, and can change the value by a third or more. The widths and the four-phonon share may be too high, and the conductivity too low, since the crystal has stiff bonds, with phonons up to 3798 cm⁻¹, and where such bonds swing, as in a molecular ion, this method can overstate four-phonon scattering. Hydrogen's zero-point motion is large, and its effect on the force constants is left out. In our test, r²SCAN gave LiH 1.5 times its measured conductivity, and NaH 3 times a pressed pellet's.", "A separate calculation of its harmonic spectrum, by frozen waves, found no imaginary mode at its own wavevectors.", "The remaining notes are on the crystal's structure and ground state.", "Learned potentials relaxed some other structures of this formula and put them higher, and DFT didn't calculate them, so one may still be lower."]}, "run_times": {"this_property": ["Drawing of randomly displaced supercells: 2 s on 4 vCPUs (AMD EPYC).", "r²SCAN single point, 52 runs: from 7 s (42 atoms, 8 k-points) to 15 s (56 atoms, 2×2×2 k-mesh) on 4 vCPUs (AMD EPYC), summing to 9.7 min.", "r²SCAN single point, 38 runs (70 atoms): from 7 s to 16 s (both of those: 2×2×2 k-mesh) on 16 vCPUs (AMD EPYC), summing to 5.7 min.", "r²SCAN DFPT permittivity and Born charges with their ground state (14 atoms, 112 k-points, further k-points of its own for the field's response): 7 s on 16 vCPUs (AMD EPYC).", "phono3py and FourPhonon, phonon Boltzmann transport with three-phonon scattering and randomly sampled four-phonon processes, after a fit of force constants to given forces (14 atoms, 539 three-phonon q-points): 2.8 min on 16 vCPUs (Intel Xeon).", "Together these used 2.9 vCPU-hours."]}}